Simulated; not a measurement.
{"formula": "RbNi4(PO4)3", "space_group": "Pnnm", "property": "refractive index and optical absorption", "method": {"name": "r²SCAN+U by independent particles, moved to HSE06's gap, without excitons, local fields, phonons or spin–orbit coupling", "program": "dft", "known_error": "We have no test on magnets, and in our tests on 54 other crystals with direct gaps over 1.2 eV, it missed the refractive index measured below the gap by 3% on average."}, "notes": ["In a magnet one shift for all transitions is crude, and those within an ion's own shell, which colour many such crystals, are missing.", "The onsets share the error of HSE06's gap. In our tests on 44 magnetic insulators of 3d metals, HSE06 missed the measured gap, mostly an edge of absorption, by 0.7 eV on average, and was usually too wide.", "The remaining notes are on the crystal's structure and ground state.", "In our tests on oxides of divalent Mn or Ni, the gap in r²SCAN with a U was mostly too narrow, by up to 1.8 eV.", "r²SCAN+U can choose the wrong magnetic order, or give one to a crystal that really has none."], "values": {"refractive_index_at_long_wavelengths": 1.71, "electronic_permittivity": 2.93, "refractive_index_at_589_nm": 1.73, "refractive_index_at_589_nm_by_polarisation": {"along a": 1.74, "along b": 1.72, "along c": 1.74}, "birefringence_at_long_wavelengths": 0.016, "birefringence_at_589_nm": 0.017, "abbe_number": 50, "onset_of_direct_absorption_at_1_per_μm_eV": 5.0, "onset_above_band_gap_eV": 0.41, "onset_of_direct_absorption_at_10_per_μm_eV": 5.47, "direct_absorption_at_589_nm_per_μm": 0, "efficiency_of_an_ideal_solar_cell_0.5_μm_thick_by_direct_absorption_percent": 0.0}, "structure": {"cell": {"a": 9.491, "b": 16.373, "c": 6.178}, "sites": [["Rb", "4g", 0.1954, 0.0324, 0], ["Ni", "4g", 0.0322, 0.5923, 0], ["Ni", "4g", 0.4876, 0.6431, 0], ["Ni", "8h", 0.2463, 0.7954, 0.2499], ["P", "4g", 0.0484, 0.2221, 0], ["P", "4g", 0.2962, 0.4625, 0], ["P", "4g", 0.4634, 0.1631, 0], ["O", "4g", 0.1114, 0.3115, 0], ["O", "4g", 0.1132, 0.7731, 0], ["O", "4g", 0.1363, 0.4797, 0], ["O", "4g", 0.3676, 0.5445, 0], ["O", "4g", 0.3744, 0.8251, 0], ["O", "4g", 0.3902, 0.2518, 0], ["O", "8h", 0.0838, 0.6184, 0.2987], ["O", "8h", 0.1081, 0.1849, 0.2087], ["O", "8h", 0.157, 0.9082, 0.304]], "relaxed_in": "r²SCAN+U (U = 2.4 eV on Ni)", "starting_structure": "a calculated one from the Materials Project"}, "ground_state": {"method": "r²SCAN+U", "program": "dft", "energy_above_hull_meV_per_atom": 4, "magnetic_order": "ferrimagnetic"}, "notes_on_the_results": {"notes": ["Every transition is moved up by 1.11 eV, which makes the least direct gap 4.77 eV, as in HSE06. The band gap in HSE06 is 4.59 eV, and without a phonon or the flip of a spin nothing is absorbed between the two.", "The transition across r²SCAN+U's least direct gap, at Γ, is forbidden or nearly so: its Kane energy 2|p|²/m is under 0.01 eV. The first transition at that point whose mean Kane energy is 1 eV or more lies 1.07 eV higher.", "The polarisations' onsets lie close together: their spread, from where one reaches 1 per μm to where all do, is 0.04 eV.", "Up to 12 eV, the mean ε₂, smoothed by 0.1 eV, has a peak of 1.3 at 5.7 eV."]}, "run_times": {"this_property": ["HSE06 single point with band energies (80 atoms, 6 k-points, bands at 3 k-points, spin-polarised): 94 s on 32 vCPUs (Intel Xeon).", "r²SCAN+U single point with independent-particle optics (80 atoms, 40 k-points, 20-point k-mesh for the optics, 640 bands, k·p interpolation between the k-points, spin-polarised): 6.5 min on 16 vCPUs (Intel Xeon).", "r²SCAN+U single point with independent-particle optics (80 atoms, 40 k-points, 1 k-point for the optics, 209 empty bands, spin-polarised): 9.9 min on 16 vCPUs (Intel Xeon).", "Together these used 5.2 vCPU-hours."]}}